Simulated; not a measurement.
{"reaction": "SnEt → Sn + Et", "what": "Loss of Et from ethyltin as a radical, in the gas", "ligands": {"Et": "ethyl"}, "about": "Each species is calculated as one uncharged molecule in vacuum, in its lowest form found, whatever its form in a real solid, liquid or vapour. Molecules are chosen to fill series, and some have never been made.", "series": ["Loss of Et from MEt as a radical, in the gas", "Loss of X from SnX as a radical, in the gas", "Loss of Et from SnEtₙ as a radical, in the gas"], "method": {"program": "The DFT code, in Gaussian basis sets, with all electrons and scalar relativity (X2C).", "structures": "Shapes, conformers and spins were searched with the learned potential OrbMol-v2. The lowest few of each spin were then relaxed in PBE0-D3(BJ), which also gave the harmonic vibrations. That used x2c-TZVPPall on C and H, and the energies' basis on other atoms.", "energies": "Single points on those structures, each with a search for lower electronic states, in x2c-TZVPPall (quadruple zeta from K on) with added diffuse functions, and with no counterpoise correction. Open shells are unrestricted, and so is a singlet where that lowers it. Each species has the spin that is lowest in ωB97M-V, which is the main method. ωB97M(2) is a double hybrid.", "CCSD(T)": "On restricted Hartree–Fock orbitals, in x2c-TZVPPall, plus MP2's change on going to x2c-QZVPPall with added diffuse functions. Hf to Hg instead have cc-pwCVTZ-PP and cc-pwCVQZ-PP, with core potentials. The valence is correlated, with any shells just under it, and the rest is frozen. It isn't extrapolated to a complete basis.", "thermal_terms": "An ideal gas at 1 bar, of rigid rotors with PBE0-D3(BJ)'s unscaled harmonic vibrations. The entropy of modes under about 100 cm⁻¹ is damped by Grimme's formula. Only one conformer counts, so entropies and free energies of floppy molecules are rough. All the methods share these terms, and the spin–orbit shift.", "charges_and_bond_orders": "Intrinsic charges and spin populations come from the DFT code's own form of intrinsic atomic orbitals, and bond orders are Wiberg–Mayer indices in similar orbitals.", "spin_orbit_coupling": "Only degenerate radicals' first-order lowering is counted, from their PBE0 orbitals, or for a free atom from the DFT code's built-in PBE atom."}, "check_against_measurements": "On 36 measured main-group bond enthalpies (nearly all to H, halogens or alkyls, and none of them to Ga or In), ωB97M-V is off by a mean of 10 kJ/mol (3.1%), and passes the marks that were set beforehand. Its changes between like molecules are 18% off, and 40 of the 40 clear ones have the right sign. The other methods' mean errors are PBE0-D3(BJ) 4.7% on 39, r²SCAN-D4 5.4% on 39, ωB97M(2) 3.3%, CCSD(T) 3.3% on 38. Cases that the two ωB97M functionals were probably fitted to don't count for those.", "check_of_the_search": "Of 139 random reactions that were searched again, with 2.5 times the effort and other random starts, 0 of 263 species and 2 of 32 saddles came out over 4 kJ/mol lower. The largest fall in a barrier was 41 kJ/mol (13%). The reaction enthalpies moved by a mean of 0.1 kJ/mol (0.04%). That leaves out 1 whose repeat hadn't ended.", "doubts": ["Sn has a degenerate ground state, whose spin–orbit lowering (about 31 kJ/mol to first order) is treated only roughly, and may be missed in part or wholly. Every method shares that error."], "products_less_reactants": {"enthalpy_at_298_K_kJ_per_mol": {"ωB97M-V": 174.2, "PBE0-D3(BJ)": 170.7, "r²SCAN-D4": 158.8, "ωB97M(2)": 177.7, "CCSD(T)": 173.5}, "agreement": "The 5 values agree on its sign. They span 19 kJ/mol, or 11% of ωB97M-V's.", "its_parts_kJ_per_mol": {"ωB97M-V electronic energy": 210.2, "spin–orbit shift": -30.7, "PBE0-D3(BJ) zero-point energy": -9.3, "heating to 298 K": 4.1}, "PBE0-D3(BJ)_entropy_at_298_K_J_per_mol_K": 115, "ωB97M-V_Gibbs_energy_at_1_bar_kJ_per_mol": {"298 K": 140, "500 K": 117, "700 K": 93}, "D3(BJ)_dispersion's_part_of_PBE0's_value_kJ_per_mol": 7.3}, "the_broken_bond_in_PBE0-D3(BJ)": {"ligand": "Et", "distances_Å": {"Sn–C": 2.199}, "bond_order": 0.94, "relaxed_force_constant_N_per_m": 170, "ligand's_intrinsic_charge_e": -0.29, "ligand's_Bader_charge_e": -0.43, "electronic_energy_to_part_the_unrelaxed_fragments_kJ_per_mol": 240, "their_relaxation_afterwards_kJ_per_mol": {"the rest": 0, "the ligand": -34}}, "ceilings_on_the_rate": {"method": "A rough ceiling, as no path was searched: the equilibrium constant, times the rate at which the two products would rejoin if every collision of hard spheres 5 Å across did so, and at most kT/h. A barrier to rejoining, a change of spin or the need to line up makes the real rate lower, perhaps by powers of ten. It's the forward rate alone, in the high-pressure limit, so a small molecule at a reactor's pressure can be far slower, and a surface far faster. The rates aren't checked against measurements, and an error of 10 kJ/mol changes one 8-fold at 300 °C. The methods share their entropies, whose error can be tenfold too, and isn't in the spread.", "200 °C": {"log10_of_the_rate_per_s": {"ωB97M-V": -3.3, "PBE0-D3(BJ)": -2.9, "r²SCAN-D4": -1.6, "ωB97M(2)": -3.7, "CCSD(T)": -3.2}, "spread_across_methods_in_powers_of_ten": 2.1, "in_ωB97M-V": {"set_by": "the products' parting", "ΔH_kJ_per_mol": 175, "log10_of_the_prefactor_of_exp(−ΔH/RT)_per_s": 16.0}}, "300 °C": {"log10_of_the_rate_per_s": {"ωB97M-V": 0.0, "PBE0-D3(BJ)": 0.3, "r²SCAN-D4": 1.4, "ωB97M(2)": -0.3, "CCSD(T)": 0.1}, "spread_across_methods_in_powers_of_ten": 1.7, "in_ωB97M-V": {"set_by": "the products' parting", "ΔH_kJ_per_mol": 176, "log10_of_the_prefactor_of_exp(−ΔH/RT)_per_s": 16.0}}, "400 °C": {"log10_of_the_rate_per_s": {"ωB97M-V": 2.4, "PBE0-D3(BJ)": 2.6, "r²SCAN-D4": 3.5, "ωB97M(2)": 2.1, "CCSD(T)": 2.4}, "spread_across_methods_in_powers_of_ten": 1.5, "in_ωB97M-V": {"set_by": "the products' parting", "ΔH_kJ_per_mol": 177, "log10_of_the_prefactor_of_exp(−ΔH/RT)_per_s": 16.1}}}, "species": [{"species": "SnEt", "name": "ethyltin", "formula": "C2H5Sn", "spin": "doublet", "⟨S²⟩_in_ωB97M-V": 0.753, "spins_tried": ["doublet", "quartet"], "starts_relaxed": {"by the learned potential": 34, "by DFT, until clearly higher": 6}, "in_PBE0-D3(BJ)": {"bonds_to_the_centre": [{"ligand": "Et", "count": 1, "distances_Å": {"Sn–C": 2.199}, "bond_order": 0.94, "relaxed_force_constant_N_per_m": 170, "ligand's_intrinsic_charge_e": -0.29}], "centre's_charge_e": {"intrinsic": 0.28, "Bader": 0.43}, "centre's_intrinsic_spin_population": 1.0, "dipole_moment_D": 0.52, "highest_filled_level_eV": -4.6, "orbital_gap_eV": 1.88, "zero_point_energy_kJ_per_mol": 165.1, "entropy_at_298_K_J_per_mol_K": 309, "strongest_harmonic_infrared_bands_[cm⁻¹,km/mol]": [[451, 32], [3015, 24], [3026, 55], [3088, 23], [3109, 33]], "atoms_Å": "Sn 0.000 0.000 0.000; C -1.575 1.888 -2.035; C -1.142 0.444 -1.826; H -2.137 2.019 -2.966; H -2.211 2.239 -1.219; H -0.716 2.563 -2.078; H -2.006 -0.232 -1.809; H -0.522 0.090 -2.659"}}, {"species": "Sn", "name": "tin atom", "formula": "Sn", "spin": "triplet", "⟨S²⟩_in_ωB97M-V": 2.003, "spins_tried": ["singlet", "triplet"], "electronic_energies_of_other_low_spins_over_this_one_kJ_per_mol": {"broken-symmetry singlet (a mixture of spins, with ⟨S²⟩ = 1.01 in ωB97M-V)": {"ωB97M-V": 21.4, "PBE0-D3(BJ)": 25.5, "r²SCAN-D4": 20.5, "ωB97M(2)": 26.9}}, "in_PBE0-D3(BJ)": {"centre's_intrinsic_spin_population": 2.0, "dipole_moment_D": 0.0, "highest_filled_level_eV": -5.04, "orbital_gap_eV": 1.82, "zero_point_energy_kJ_per_mol": 0.0, "entropy_at_298_K_J_per_mol_K": 168, "atoms_Å": "Sn 0.000 0.000 0.000"}}, {"species": "Et", "name": "ethyl radical", "formula": "C2H5", "smiles": "[CH2]C", "spin": "doublet", "⟨S²⟩_in_ωB97M-V": 0.753}], "run_times": ["search over shapes, conformers and spins, with the learned potential OrbMol-v2, 2 runs (7 to 8 atoms): 14 to 25 s each on 4 vCPUs (AMD EPYC, Intel Xeon).", "PBE0-D3(BJ) relaxations and vibrations, in the DFT code, 3 runs (1 to 8 atoms): 14 to 318 s each on 4 vCPUs (AMD EPYC).", "single points in four functionals, with PBE0's charges and bond orders, in the DFT code, 4 runs (1 to 8 atoms): 11 to 93 s each on 4 vCPUs (AMD EPYC).", "PBE0 single points without and with spin–orbit coupling, in the DFT code, 3 runs (1 to 8 atoms): 4 to 42 s each on 4 vCPUs (AMD EPYC).", "CCSD(T) in a triple-zeta basis, and MP2 in a quadruple-zeta one, in the DFT code (8 atoms): 105 s on 8 vCPUs (AMD EPYC).", "CCSD(T) in a triple-zeta basis, and MP2 in a quadruple-zeta one, in the DFT code, 2 runs (1 to 7 atoms): 5 to 9 s each on 4 vCPUs (AMD EPYC).", "PBE0-D3(BJ) single points of the two unrelaxed fragments, in the DFT code (1 atoms): 8 s on 4 vCPUs (AMD EPYC)."]}